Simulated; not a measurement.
{"step": "Ru(Me-amd)* + O* → Ru* + CH3NC(CH3)(O)NCH3*", "abbreviations": {"Me-amd": "N,N'-dimethylacetamidinate, C4H9N2"}, "face": "Ru(10-15)", "about": "Part of a network of reactions for the thermal atomic layer deposition of Ru on itself. The slab was cut from the crystal at rev-vdW-DF2's lattice (a = 2.711, c = 4.276 Å), and is 7.2 Å thick, with its lowest 50% of atoms held. It has narrow (0001) terraces, between steps of both close-packed sorts. In rev-vdW-DF2's tests of this slab with Cl, CO and an adatom, a finer k-mesh than the energies' moved an energy of adsorption by up to 0.01 eV (0.6%), a wider cell (where the site was the same) by 0.01 eV (0.6%), and more held layers by 0.13 eV (7.0%), where the percentages are of those energies' mean size.", "method": "Plane-wave PAW DFT in our DFT code. rev-vdW-DF2 made the structures and vibrations, from starts that learned potentials proposed, and r²SCAN+rVV10, optB88-vdW and RPBE are single points on those structures. optB88-vdW is close kin to rev-vdW-DF2, so their agreement shows little, and RPBE has no dispersion, so it binds large fragments too weakly. A star marks what is adsorbed. Each fragment is alone in its cell on a clean face, where a film that grows is crowded and rough. Energies are electronic, with no zero-point energy unless they say so. The slab is Ru80, with its lowest 40 atoms held, in a cell of 1.35 nm² by 25 Å, with a dipole correction. Its k-mesh is 2×2 shifted for structures and 3×3 for energies, which are extrapolated from a Gaussian smearing of 0.2 eV. Each energy had a search for lower electronic states. rev-vdW-DF2's also tested for a magnet, and the other methods have spin only where it found one. Wavenumbers are with the slab held still, so by the reduced mass the stretch of a bond to one of its atoms is too low, by up to about half where that atom is much the lighter. Reactants and products are each at their lowest found, and apart, from runs that aren't among those timed here. Atoms count as bonded within 1.22 times the sum of their covalent radii plus 0.1 Å, and hollows of different stacking aren't told apart.", "search": "The learned potential PET-MAD began 32 scans, and refined the lowest, which it also tried at 24 other places. Another learned potential climbed from 32 copies of the lowest tops. DFT tried 2 of the lowest paths, and a lower one may exist. Moves between sites and conformers are taken to be faster than the step. One calculator jumped between all these structures, which is the likely cause of any warning on its trajectory's energy.", "known_errors": ["Against 15 barriers of small molecules on Ru, Rh, Ir and NiAl, derived from measurements (three are those of functionals that match molecular beams, one of them RPBE), the mean absolute error was 0.41 eV (46% of the mean size) in rev-vdW-DF2, 0.50 (55%) in r²SCAN+rVV10, 0.35 (39%) in optB88-vdW and 0.16 (18%) in RPBE. On average rev-vdW-DF2 put the 7 from the gas 0.56 eV (77%) too low, the 5 splittings on the surface 0.29 eV (31%) too low and the 3 recombinations 0.28 eV (22%) too high. In rev-vdW-DF2, 29 differences between them of over 0.2 eV (0.87 on average) were 58% off, and 86% had the right sign. So rev-vdW-DF2 missed our pass mark (0.2 eV and 25%, with differences under 50% off and 85% right in sign). RPBE met it. Trends between faces are barely tested. No measured case had a halogen, a precursor or a large ligand, or was on Mo or a silicide.", "In all 26 whole reactions that were checked against tabulated enthalpies (of metal halides, carbonyls and RuO₄), all four methods put the way from the gaseous precursor to the film too far uphill, by a mean 1.6 to 1.9 eV a molecule (47% to 57% of the mean size). Their spread doesn't show this error, and how it's shared among the steps is unknown.", "A random 162 steps were searched again on PET-MAD alone, about three times as hard and from another seed. In rev-vdW-DF2 its top was over 0.1 eV lower (about 14% of a typical barrier) in 24, and that much higher in 11. Only 10 of the lower ones were converged saddles that lead to the products, and those were at most 0.5 eV lower.", "As a test of the program alone, VASP made r²SCAN+rVV10 single points on the same structures for 1099 steps of smaller fragments without spin. Its barriers differed from our DFT code's by a mean 0.004 eV (0.6% of their mean size), and by at most 0.03."], "outcome": "The top is a saddle that was converged on DFT's forces, with a negative curvature along its mode. DFT relaxations from its two sides gave the structures before and after it. Those could stop at 0.05 eV/Å, so either may be a shelf and no true minimum. It's the highest point of a path of several stages, not all of which DFT followed.", "top_above_the_reactants_eV": {"rev-vdW-DF2": 2.52, "r²SCAN+rVV10": 2.68, "optB88-vdW": 2.51, "RPBE": 2.7, "range": "0.19 eV, 7% of their mean size (0.17 eV without RPBE)"}, "reaction_energy_eV": {"rev-vdW-DF2": 1.2, "r²SCAN+rVV10": 1.14, "optB88-vdW": 1.27, "RPBE": 2.02, "range": "0.88 eV, 63% of their mean size (0.13 eV without RPBE)", "signs": "agree"}, "rates": {"about": "By transition-state theory, at kT/h over the highest in free energy of the top and the two sides, with no tunnelling, diffusion or count of equivalent paths. Where two fragments meet, a constant is per site, and is to be multiplied by both coverages. The adsorbate's atoms vibrate harmonically on a rigid slab, with imaginary modes and those under 50 cm⁻¹ raised to that, which understates the entropy of what is loosely bound.", "°C": [200, 300, 400], "forward": {"rev-vdW-DF2_zero_point_change_to_the_top_eV": -0.04, "rev-vdW-DF2_prefactor_over_the_top_at_300_°C_per_s": "5.0e+11", "log10_rate_constant_per_s": {"rev-vdW-DF2": [-14.6, -10.1, -6.8], "r²SCAN+rVV10": [-16.4, -11.5, -8.0], "optB88-vdW": [-14.6, -10.0, -6.8], "RPBE": [-16.6, -11.7, -8.2], "range": [2.0, 1.7, 1.4], "range_without_RPBE": [1.8, 1.5, 1.2]}}, "backward": {"rev-vdW-DF2_zero_point_change_to_the_top_eV": -0.05, "rev-vdW-DF2_prefactor_over_the_top_at_300_°C_per_s": "5.9e+13", "log10_rate_constant_per_s": {"rev-vdW-DF2": [0.2, 2.6, 4.3], "r²SCAN+rVV10": [-2.2, 0.7, 2.7], "optB88-vdW": [1.0, 3.3, 4.9], "RPBE": [6.9, 8.2, 9.1], "range": [9.1, 7.5, 6.4], "range_without_RPBE": [3.2, 2.6, 2.2]}}}, "in_rev-vdW-DF2": {"apart": {"Ru(Me-amd)*": "Ru to 5 Ru; N to 1 Ru (×2)", "O*": "O to 2 Ru", "Ru*": "Ru to 5 Ru", "CH3NC(CH3)(O)NCH3*": "N to 2 Ru (×2); O to 1 Ru"}, "along_the_path": {"before": {"eV_against_the_top_on_the_structures_mesh": -0.59, "parting_Ru1–N6_Å": 2.09, "forming_C7–O17_Å": 1.49, "bonded": "Ru to 5 Ru; N to 1 Ru (×2); O to 2 Ru"}, "top": {"eV_against_the_top_on_the_structures_mesh": 0.0, "parting_Ru1–N6_Å": 3.05, "forming_C7–O17_Å": 1.41, "bonded": "Ru to 5 Ru; N to 1 Ru (×2); O to 1 Ru"}, "after": {"eV_against_the_top_on_the_structures_mesh": 0.0, "parting_Ru1–N6_Å": 3.23, "forming_C7–O17_Å": 1.41, "bonded": "Ru to 5 Ru; N to 1 Ru (×2); O to 1 Ru"}}, "at_the_top": {"bonds_to_the_slab_Å": {"Ru1–Ru(s)": [2.5, 2.51, 2.53, 2.62, 2.66], "N6–Ru(s)": [1.98], "N12–Ru(s)": [1.96], "O17–Ru(s)": [2.02]}, "own_bonds_Å": {"C2–N6": 1.45, "N6–C7": 1.49, "C7–C8": 1.53, "C7–N12": 1.48, "N12–C13": 1.45, "C7–O17": 1.41}, "bader_charge_e": -0.96, "bader_charges_e": {"Ru1": 0.02, "C2": 0.33, "N6": -0.93, "C7": 1.05, "C8": 0.03, "N12": -0.92, "C13": 0.34, "O17": -0.96}, "work_function_eV": {"clean": 4.87, "with_it": 4.19}, "d_band_centre_of_the_bonded_atoms_when_clean_eV": -1.46, "largest_move_of_a_slab_atom_Å": 0.13, "wavenumbers_cm-1": "15 68 88 98 121 123 145 188 211 215 246 250 286 317 364 366 414 434 555 561 618 725 749 798 1020 1031 1041 1046 1071 1103 1109 1121 1189 1342 1364 1374 1385 1406 1414 1419 1438 1450 2808 2861 2887 2916 2930 2935 2962 3040 3051", "structure_Å": "Ru1 0.00 0.00 0.57; C2 2.82 -1.92 2.66; H3 2.53 -1.68 3.70; H4 2.14 -2.72 2.31; H5 3.85 -2.33 2.67; N6 2.69 -0.78 1.77; C7 3.53 0.43 2.05; C8 4.07 0.46 3.48; H9 4.69 1.36 3.61; H10 3.27 0.46 4.23; H11 4.72 -0.41 3.64; N12 2.65 1.58 1.73; C13 2.77 2.78 2.53; H14 2.06 3.55 2.15; H15 3.79 3.21 2.49; H16 2.51 2.60 3.59; O17 4.64 0.45 1.19; Ru(s) -0.18 1.43 -1.49; Ru(s) 0.13 -1.39 -1.51; Ru(s) -2.21 -0.22 -0.65; Ru(s) 2.00 1.62 -0.12; Ru(s) 2.27 -1.09 -0.13; Ru(s) 4.34 0.48 -0.81"}}, "doubts": ["Some of these results are doubtful; see the notes after them."], "notes_on_the_results": {"doubts": ["On a rigid slab the saddle has no imaginary mode, so its lowest one is left out of the rates."]}, "run_times": ["a search for a fragment's poses with the learned potential PET-MAD (96 atoms): 1,435 s on 16 vCPUs (Intel Xeon).", "a search for a step's saddles with the learned potential PET-MAD (97 atoms): 4,681 s on 16 vCPUs (Intel Xeon).", "rev-vdW-DF2 search for a saddle and its ends in our DFT code, with the learned potential PET-MAD choosing the steps (97 atoms): 1,183 s on 16 vCPUs (AMD EPYC).", "rev-vdW-DF2 relaxation of a slab in our DFT code (80 atoms): 45 s on 16 vCPUs (AMD EPYC).", "rev-vdW-DF2 single point on a slab in our DFT code, with a search for lower electronic states, 3 runs (80 to 97 atoms): 31 to 833 s each on 16 vCPUs (AMD EPYC).", "r²SCAN+rVV10 single point on a slab in our DFT code, with a search for lower electronic states, 2 runs (80 to 97 atoms): 170 to 227 s each on 16 vCPUs (AMD EPYC).", "optB88-vdW single point on a slab in our DFT code, with a search for lower electronic states, 2 runs (80 to 97 atoms): 45 to 214 s each on 16 vCPUs (AMD EPYC, Intel Xeon).", "RPBE single point on a slab in our DFT code, with a search for lower electronic states, 2 runs (80 to 97 atoms): 39 to 59 s each on 16 vCPUs (AMD EPYC).", "searches for saddles and their ends with a learned potential, and not DFT (97 atoms): 36 s on one shared H100.", "rev-vdW-DF2 force constants of an adsorbate by finite differences in our DFT code, 3 runs (97 atoms): 802 to 1,609 s each on 16 vCPUs (AMD EPYC, Intel Xeon)."]}